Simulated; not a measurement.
{"formula": "AgNb3O8", "space_group": "Ibam", "property": "point defect", "of": {"defect": "W on Nb's site", "site": ["Nb", "8j", 0.245, 0.2338, 0]}, "method": {"name": "DD-RSH-CAM supercell at one k-point, with the atoms held where r²SCAN left them after a search in PBEsol, and corrected for its size", "program": "VASP 6.6.1, with our DFT code for the band gap and the permittivities, and pydefect 0.10.1 for the correction", "known_error": "Seventeen donors' levels were 0.19 eV from measured ones on average, but the six deeper than 0.1 eV were 0.4 off and the worst 1.7."}, "notes": ["VASP then ran DD-RSH-CAM on four of the defect's structures and on the perfect cell, with the atoms held. Those are the states that were stable in r²SCAN or might become so, and the hybrid hasn't tested any other charge. The valence-band top is the perfect cell's highest level, moved by r²SCAN's step from its k-point to the true top, and the gap of 3.8 eV is DD-RSH-CAM's by our DFT code. DD-RSH-CAM's share of exact exchange falls from 100% at short range to 15% at long range, which is the inverse of the crystal's electronic permittivity, and is half way between at 0.3 Å. Where a band edge is made of d levels whose shell isn't full, DD-RSH-CAM's gap can be far too wide: by 1 to 3 eV in the monoxides from MnO to NiO (Liu et al., 2020, J. Phys.: Condens. Matter 32, 015502). In our tests it is 0.7 eV too wide in TiO₂, whose shell is empty, and in LiCoO₂, whose cobalt has no moment, it is 6.5 eV where HSE06 gives 4.2.", "Where W has a partly filled d or f shell, its levels are less sure, since its structures and spins are r²SCAN's, and a hybrid too can misplace such a shell.", "Only the nearest neighbours are listed, so longer bonds may be left out.", "The remaining notes are on the crystal's structure and ground state.", "The measured crystal that matches it was made under high pressure, and may be only metastable at normal pressure.", "A real form can lie above another if it is made at high pressure or temperature. DFT can also misrank two forms, as r²SCAN puts rutile above anatase, and hcp Co above bcc.", "r²SCAN puts Cu's and Ag's filled d levels too high, so such a compound's gap is typically 0.8 to 1.5 eV too narrow, and can close."], "caution": "Some of these results are doubtful; see the notes after them.", "structure": {"cell": {"a": 7.399, "b": 10.355, "c": 7.049}, "sites": [["Ag", "4a", 0, 0, 0.25], ["Nb", "4b", 0.5, 0, 0.25], ["Nb", "8j", 0.245, 0.2338, 0], ["O", "8j", 0.0125, 0.1682, 0], ["O", "8j", 0.1094, 0.5746, 0], ["O", "16k", 0.1925, 0.3581, 0.1994]], "relaxed_in": "r²SCAN", "starting_structure": "a measured one from the Crystallography Open Database"}, "values": {"host_band_gap_eV": 3.77, "stable_charges": [1, 0], "further_charges_may_be_stable": true, "transition_levels": [{"charges": "+1/0", "above_valence_band_eV": 2.97, "below_conduction_band_eV": 0.79}]}, "ground_state": {"method": "r²SCAN", "program": "our DFT code", "energy_above_hull_meV_per_atom": 9, "magnetic_order": "none"}, "notes_on_the_results": {"notes": ["Charges from +1 to −1 were calculated, in a supercell of 96 atoms whose images lie 10.2 Å apart. There, at one k-point, VASP relaxed nine defect structures with PBEsol, and then, with r²SCAN, the best at each charge that the defect held. A relaxation stops, often at its first step in the second functional, once it is predicted to gain under 4 meV more in the first or 8 meV in the second, and that gain is counted. One that runs out of steps may have up to 50 meV left. The size correction (after Kumagai and Oba) uses a static permittivity of 24 to 75 by axis. Of two sites it is on the one that is lowest at a charge of +1, by 0.03 eV in PBEsol. Its other charges were started only there, and on another site its levels may differ.", "A charge of −1 isn't counted, since its last carriers may belong to the host, and stay near the defect only in so small a cell. But it may be a real state of the defect.", "As the Fermi level rises through the gap, the defect's charge seems to go from +1 to 0, then −1. (+1/0) lies 2.97 eV above the valence-band top and 0.79 eV below the conduction-band bottom. (0/−1) isn't settled, and came out 3.74 eV above the valence-band top and 0.03 eV below the conduction-band bottom.", "Counting from the valence-band top, the study from r²SCAN's energies, in HSE06's gap of 3.0 eV, has (+1/0) at 2.56 eV. That puts (+1/0) 0.47 eV below HSE06's conduction-band bottom.", "At a charge of +1, it has 5 O at 1.80 to 2.08 Å, where Nb had 5 O at 1.85 to 2.22 Å. At a charge of 0, with one unpaired electron and 64% of the atoms' spin on one W, it has 5 O at 1.88 to 2.07 Å, where Nb had 5 O at 1.85 to 2.22 Å. At a charge of −1, it has 7 O at 1.89 to 2.29 Å, where Nb had 7 O at 1.85 to 2.37 Å.", "At a charge of 0, DD-RSH-CAM leaves a force of 1.0 eV/Å, net of any in the perfect cell, on an atom, so that state might gain up to some tenths of an eV by relaxing.", "The remaining notes are on the crystal's structure and ground state.", "The crystal lies 9 meV per atom above another structure of this formula, one built by analogy with a form of AgTa₃O₈, in space group P2_1/c."]}, "run_times": {"this_property": ["Our DFT code, r²SCAN DFPT permittivity and Born charges with their ground state (24 atoms, 72 k-points, 192-point k-mesh for the field's response in a reduced basis): 5.2 min on 16 vCPUs (Intel Xeon).", "Our DFT code, RPA@r²SCAN dielectric matrix at one q-point with its ground state (24 atoms, 4 k-points, 1,127 empty bands, 150 eV screening cutoff): 1.9 min on 16 vCPUs (Intel Xeon).", "Our DFT code, DD-RSH-CAM single point (24 atoms, 45 k-points): 74 s on 16 vCPUs (AMD EPYC).", "Our DFT code, DD-RSH-CAM's screened stand-in single point with band energies (24 atoms, 45 k-points, bands at 2 k-points): 89 s on 16 vCPUs (AMD EPYC).", "Our DFT code, r²SCAN single point (24 atoms, 45 k-points): 9 s on 4 vCPUs (Intel Xeon).", "Our DFT code, HSE06 single point with band energies (24 atoms, 45 k-points, bands at 2 k-points): 2.2 min on 16 vCPUs (Intel Xeon).", "Our DFT code, r²SCAN single point with band energies (24 atoms, 4×4×4 k-mesh, bands at 4 k-points): 19 s on 4 vCPUs (Intel Xeon).", "Our DFT code, r²SCAN DFPT Γ-point phonons, permittivity and Born charges with their ground state (24 atoms, 72 k-points, 192-point k-mesh for the field's response in a reduced basis): 39 min on 16 vCPUs (Intel Xeon).", "pydefect, finite-size charge corrections, 17 runs: 3 to 8 s each on 4 vCPUs (AMD EPYC), summing to 71 s.", "Its runs, timed or not, include those on the perfect crystal, and the semilocal search for the defect's structures."]}}